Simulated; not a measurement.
{"formula": "Sc2CoAs", "space_group": "Amm2", "property": "orbital make-up of the electronic states", "method": {"name": "r²SCAN, with Löwdin's projections of the states", "program": "our DFT code", "known_error": "In our tests on 61 crystals, our DFT code and VASP agreed within 0.05 eV on a centre and 1 point on a share nine times in ten, but another choice of orbitals often changes a share by 10 to 60% of itself, and typically moves a centre by 0.1 eV, or by 0.3 for an early metal's d and 0.7 for a metal's p."}, "notes": ["Our DFT code projects the states on free atoms' orbitals, made orthogonal by Löwdin's method, and our own script averages over energy, so counts and shares are approximate.", "A shell's centre is the mean energy of the middle 80% of its filled states, over all its element's atoms, and its marks are the means around their 10% and 90% points. Its count includes its share of the bonds, so a formally empty shell has one too.", "Energies are from the Fermi level, and states are counted down to −12 eV, or −17 for Sc 3d, As 4s and As 4p. A shell may have gaps between its marks, so its centre is a mean and needn't be a level. Weight in a distant band can pull a mark far out, and the centre too.", "Densities of states are of both spins, and are converged to about 5%, except beside narrow peaks and in dips. Those at the Fermi level are averaged over about 0.1 eV, so beside a steep edge they take in its tail.", "The rest of the states lies in shells that aren't named, such as most elements' outer s, or in no orbital, as between the atoms. Most metals' empty p shells aren't projected on, so their neighbours' counts and shares take in part of that weight.", "The d shell of Sc is wide enough to take in part of the neighbours' states, so its weight in the filled states and at the Fermi level can be too high.", "The remaining notes are on the crystal's structure and ground state.", "r²SCAN puts the magnetic metals Cr, Fe and Co too low in energy beside many of their compounds, so one that has been made can seem unstable, most of all where that element is among its competing phases.", "r²SCAN can give a metal moments that are too large, or that the real one lacks, and can choose the wrong order."], "structure": {"cell": {"a": 3.938, "b": 3.612, "c": 9.953}, "sites": [["Sc", "2a", 0, 0, 0], ["Sc", "2b", 0.5, 0, 0.2877], ["Co", "2a", 0, 0, 0.731], ["As", "2b", 0.5, 0, 0.5718]], "relaxed_in": "r²SCAN", "starting_structure": "a calculated one from the Alexandria database"}, "values": {"filled_shells": {"Sc 3d": {"electrons_per_atom": 1.9, "centre_eV": -1.74, "lower_mark_eV": -5.4, "upper_mark_eV": -0.3}, "Co 3d": {"electrons_per_atom": 7.9, "centre_eV": -1.7, "lower_mark_eV": -3.1, "upper_mark_eV": -0.5}, "As 4s": {"electrons_per_atom": 1.6, "centre_eV": -11.48, "lower_mark_eV": -12.0, "upper_mark_eV": -8.9}, "As 4p": {"electrons_per_atom": 4.1, "centre_eV": -3.51, "lower_mark_eV": -5.1, "upper_mark_eV": -1.0}}, "states_at_the_fermi_level_per_eV_per_atom": 0.28, "mean_states_per_eV_per_atom_in_ranges_from_the_fermi_level": {"−1.5 to 0 eV": 1.08, "−0.3 to 0 eV": 0.76, "0 to 0.3 eV": 0.21, "0 to 1.5 eV": 0.59}, "shares_at_the_fermi_level_percent": {"Sc 3d": 40, "Co 3d": 32, "As 4p": 11, "the rest": 17}, "states_at_the_fermi_level_per_eV_per_atom_of_its_element": {"Sc 3d": 0.23, "Co 3d": 0.35, "As 4s": 0.004, "As 4p": 0.12}}, "ground_state": {"method": "r²SCAN", "program": "our DFT code", "energy_above_hull_meV_per_atom": 89, "magnetic_order": "antiferromagnetic"}, "notes_on_the_results": {"notes": ["Within 1.5 eV of the Fermi level the density of states, per eV and atom and averaged over about 0.1 eV, is highest (1.41) at −1.15 eV. It stays above half of that from −2.48 to −0.12 eV, which reaches beyond those 1.5 eV. Within 1.5 eV of the Fermi level it is lowest (0.21) at +0.25 eV."]}, "run_times": {"this_property": ["Our DFT code, r²SCAN single point with density of states (8 atoms, 605 k-points, 3,249-point k-mesh for the density of states, spin-polarised): 93 s on 16 vCPUs (AMD EPYC)."]}}